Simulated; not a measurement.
{"subject": "A step of wet etching: the Si–C bond of Si(CH₂SiH₃)(OH)₂–CH₂SiH₃, attacked in water by HF, with 3 further water molecules", "context": "The cluster is a free molecule that stands for one site of SiC or SiCO, with no lattice to hold it. The etchant is met in dilute HF. Clusters and etchants are crossed systematically, so this needn't be a workable etch, and one step's rate isn't a film's etch rate.", "cluster_smiles": "O[Si:1](O)(C[SiH3])[CH2:2][SiH3]", "etchant_smiles": "[FH:3]", "numbered_atoms": "1 is the centre, 2 leaves it, and 3 or an atom like it attacks. Protons on N, O, S and halogens are free to move, so the names are of the starting forms.", "total_charge": 0, "method": {"search": "A learned potential (OrbMol-v2), with a correction for the solvent that we fitted to DFT, searched at random for the complexes, intermediates and saddles, with protons passing directly or by way of the other molecules. It kept only paths on which the named etchant breaks the named bond, though a water may bind the centre too, and which leave the cluster's other bonds whole. So an attack by another of the molecules, on another bond or on a capping group may be faster. Most of that search ran on a quicker network that we taught to copy the potential, which then refined the lowest. All structures are closed shells, so no path by way of radicals, or of the solid's own electrons and holes, was searched.", "structures_and_vibrations": "B3LYP-D4 in PySCF, in a C-PCM continuum of water with SMD's radii (but at least 2 Å for metals), then converged the lowest candidates, followed each saddle downhill to both its ends by relaxations in short steps, and gave the vibrations, by differences of its forces. Its basis is def2-SVP on H to F, and def2-TZVP on heavier atoms without the main groups' f functions, with diffuse functions on N, chalcogens and halogens. Every structure, vibration and energy here is from DFT or beyond. ", "energies": "Final energies are single points by PySCF, in the def2-TZVPD basis with density fitting, in SMD's continuum of water at 25 °C, with SMD18's radii for Br and I and at least 2 Å for each metal. Elements past Kr have def2's scalar-relativistic core potentials, and there is no other relativity, no spin–orbit coupling and no counterpoise correction. The second continuum is C-PCM, with 1.2 times the van der Waals radii (1.32 Å for H, and at least 2.4 Å for metals) and no surface tensions. The values in a vacuum are on the same structures. There most ions with two or more negative charges don't bind their last electrons, which only the basis holds in. CCSD(T) is a composite estimate of its basis limit in a vacuum, with ωB97M-V's solvation energy added: Hartree–Fock in quadruple zeta, MP2's correlation extrapolated from triple and quadruple zeta (both by PySCF), and Psi4's DLPNO-CCSD(T) less its local MP2 in triple zeta, with its normal cut-offs, but for a tight one on pairs and looser ones on triples. The bases are jun-cc-pV(n+d)Z for H, B to F and Al to Cl, cc-pwCVnZ for the d block, and aug-cc-pwCVnZ less its highest diffuse shell for the heavier p block, with core potentials from Cu on. The d block's outer cores and the heavier p block's d shells are correlated, and other cores are frozen. On 14 small reactions of ours, the local approximation was 0.014 eV (0.6% of their mean size) from canonical CCSD(T) on average, and at most 0.04 eV (3%), and bound every complex a little too weakly.", "charges_and_bond_orders": "Charges, Wiberg's bond orders (both in intrinsic atomic orbitals) and frontier levels are ωB97M-V's in SMD. Atoms are numbered by their lines in that point's own structure, and angles are in degrees.", "free_energies": "A free energy adds to each method's energy the zero-point and thermal terms of a rigid rotor and harmonic oscillator, with Grimme's free-rotor entropy for soft modes, at 1 mol/L. Each state is the lowest arrangement that was found for it, with no symmetry number or entropy of conformers, so values are for one bond. Changes of conformer and of hydrogen bonds, the moves of protons away from an intermediate's centre or within the reactants' and products' complexes, and a metal's uptake of water are all taken to be fast.", "barriers_and_rates": "The barrier is the largest rise in free energy along the path, from the separate reactants, their complex, or any intermediate that is reached before that rise's top. B3LYP-D4, with estimated thermal terms, judges which minima off the path are so reached. But where such a minimum seemed deep enough to raise the barrier, and its way in lay within about 30 kJ/mol of that top, ωB97M-V at 25 °C settles it for all methods. Every method's barrier is along the path that is lowest by ωB97M-V, which needn't be its own lowest. Rates are Eyring's, with no tunnelling or recrossing. The continuum is that of pure water at 25 °C at every temperature, which is a rough stand-in for a hot or concentrated bath, and its own entropy is counted in the energy. Bringing molecules together costs a gas's entropy here, so a barrier from the separate reactants probably grows too fast with temperature, by roughly 15 kJ/mol in 100 K, and these rates give no reliable activation energy."}, "known_errors": "These calculations missed their check against measurements, in every method. On 31 measured rates of molecules in water, ωB97M-V's barriers are 13 kJ/mol (17%) off on average, which is over a hundredfold in rate. It orders 49 of 53 clearly different pairs of molecules' rates rightly, but its differences are about as far off as the measured ones are large. Against 19 etch rates of Si, Ge and their compounds, each taken as one site's barrier, it's 27 kJ/mol (30%) off, and orders only 16 of 21 clear pairs rightly, so it doesn't predict selectivities. Its 22 activation energies are 30 kJ/mol (51%) too low on average. No molecule tested an oxidation, fluoride's attack on Si, or any bond of Si or Ge but Si–O, and nothing tested HfO₂, ZrO₂, a low-k film or any III–V compound but AlN. In our own tests, three new searches in place of the one, with an earlier and less thorough way of following them up, moved 102 barriers by 4 kJ/mol (6%) on average, 13 of them by over 10, and by at most 26. Converging and vibrating the structures again in a triple-zeta basis on every atom moved 21 smaller cases' barriers by 1.2 kJ/mol (1.4%) on average, and by at most 4. The forces leave out the grid's response. Adding it, on a finer grid, moved 34 structures' free energies by 0.3 kJ/mol on average (0.4% of a typical barrier), and by at most 3.", "separate_reactants": {"about": "The zero of every level is the cluster alone at 1 mol/L, and the etchant together with its waters at 1 mol/L, each in the continuum.", "cluster": {"centre": "Si2", "centre's_charge": 1.73, "centre's_neighbours": [{"atoms": "Si2–C6", "group": "CH₂(Si), which leaves", "length_ang": 1.855, "bond_order": 0.8, "charge": -1.12}, {"atoms": "Si2–O1", "group": "OH", "length_ang": 1.662, "bond_order": 0.74, "charge": -0.91, "hydrogen_bonds_accepted": 0, "angle_from_the_leaving_atom": 105}, {"atoms": "Si2–O3", "group": "OH", "length_ang": 1.662, "bond_order": 0.75, "charge": -0.91, "hydrogen_bonds_accepted": 0, "angle_from_the_leaving_atom": 111}, {"atoms": "Si2–C4", "group": "CH₂(Si)", "length_ang": 1.855, "bond_order": 0.79, "charge": -1.13, "angle_from_the_leaving_atom": 114}], "highest_filled_eV": -10.302, "lowest_empty_eV": 0.844}, "etchant_with_its_waters": {"molecules": "HF + 3 H₂O", "highest_filled_eV": -11.694}}, "mechanism": "dissociative: the bond breaks before the new group binds", "lowest_path_found": [{"point": "the reactants' complex", "molecules": "Si₃C₂H₁₂O₂ + HF + 3 H₂O", "free_energy_at_25_C_kJ_per_mol": {"ωB97M-V": 22.6, "PBE0-D3(BJ)": 16.3, "r²SCAN-D4": 15.5, "LC-ωPBE-D3(BJ)": 21.5, "ωB97M-V in C-PCM": 20.5}, "energy_without_thermal_terms_by_ωB97M-V_kJ_per_mol": -33.0, "centre": "Si2", "centre's_charge": 1.73, "centre's_neighbours": [{"atoms": "Si2–C6", "group": "CH₂(Si), which leaves", "length_ang": 1.853, "bond_order": 0.8, "charge": -1.12}, {"atoms": "Si2–O1", "group": "OH", "length_ang": 1.651, "bond_order": 0.76, "charge": -0.9, "hydrogen_bonds_accepted": 1, "angle_from_the_leaving_atom": 108}, {"atoms": "Si2–O3", "group": "OH", "length_ang": 1.676, "bond_order": 0.7, "charge": -0.87, "hydrogen_bonds_accepted": 1, "angle_from_the_leaving_atom": 110}, {"atoms": "Si2–C4", "group": "CH₂(Si)", "length_ang": 1.858, "bond_order": 0.79, "charge": -1.12, "angle_from_the_leaving_atom": 113}]}, {"point": "saddle 1", "what": "Between the two ends of its descents, Si2–C6 breaks and H24 moves from F8 to C6.", "unstable_mode_per_cm": "884i", "that_mode_mostly_changes": ["F8–H24", "C6–H24"], "free_energy_at_25_C_kJ_per_mol": {"ωB97M-V": 147.9, "PBE0-D3(BJ)": 143.3, "r²SCAN-D4": 133.2, "LC-ωPBE-D3(BJ)": 147.6, "ωB97M-V in C-PCM": 154.8}, "energy_without_thermal_terms_by_ωB97M-V_kJ_per_mol": 106.6, "centre": "Si2", "centre's_charge": 1.77, "centre's_neighbours": [{"atoms": "Si2–C6", "group": "CH₃(Si), which leaves", "length_ang": 1.958, "bond_order": 0.54, "charge": -1.11}, {"atoms": "Si2–O1", "group": "OH", "length_ang": 1.643, "bond_order": 0.78, "charge": -0.9, "hydrogen_bonds_accepted": 0, "angle_from_the_leaving_atom": 109}, {"atoms": "Si2–O3", "group": "OH", "length_ang": 1.619, "bond_order": 0.83, "charge": -0.92, "hydrogen_bonds_accepted": 0, "angle_from_the_leaving_atom": 109}, {"atoms": "Si2–C4", "group": "CH₂(Si)", "length_ang": 1.841, "bond_order": 0.83, "charge": -1.11, "angle_from_the_leaving_atom": 107}], "other_changing_bonds": [{"atoms": "C6–H24", "length_ang": 1.328, "bond_order": 0.45}, {"atoms": "F8–H24", "length_ang": 1.238, "bond_order": 0.32}], "other_imaginary_modes_counted_as_real_per_cm": ["70i"]}, {"point": "intermediate 1", "what": "an intermediate with the bond broken and nothing in its place", "molecules": "Si₂CH₇O₂⁺ + SiCH₆ + F⁻ + 3 H₂O", "free_energy_at_25_C_kJ_per_mol": {"ωB97M-V": 112.9, "PBE0-D3(BJ)": 105.2, "r²SCAN-D4": 92.6, "LC-ωPBE-D3(BJ)": 118.5, "ωB97M-V in C-PCM": 115.3}, "energy_without_thermal_terms_by_ωB97M-V_kJ_per_mol": 60.9, "centre": "Si2", "centre's_charge": 1.77, "centre's_neighbours": [{"atoms": "Si2–C6", "group": "CH₃(Si), which leaves", "length_ang": 3.869, "bond_order": 0, "charge": -0.89}, {"atoms": "Si2–O1", "group": "OH", "length_ang": 1.58, "bond_order": 0.97, "charge": -0.92, "hydrogen_bonds_accepted": 0, "angle_from_the_leaving_atom": 120}, {"atoms": "Si2–O3", "group": "OH", "length_ang": 1.591, "bond_order": 0.91, "charge": -0.91, "hydrogen_bonds_accepted": 0, "angle_from_the_leaving_atom": 60}, {"atoms": "Si2–C4", "group": "CH₂(Si)", "length_ang": 1.824, "bond_order": 0.87, "charge": -1.12, "angle_from_the_leaving_atom": 109}]}, {"point": "saddle 2", "what": "Between the two ends of its descents, H13 moves from O3 to O9 and H26 moves from O9 to F8.", "unstable_mode_per_cm": "762i", "that_mode_mostly_changes": ["O3–H13", "O9–H13"], "free_energy_at_25_C_kJ_per_mol": {"ωB97M-V": 132.0, "PBE0-D3(BJ)": 120.2, "r²SCAN-D4": 105.6, "LC-ωPBE-D3(BJ)": 134.6, "ωB97M-V in C-PCM": 135.5}, "energy_without_thermal_terms_by_ωB97M-V_kJ_per_mol": 89.6, "centre": "Si2", "centre's_charge": 1.76, "centre's_neighbours": [{"atoms": "Si2–C6", "group": "CH₃(Si), which leaves", "length_ang": 3.892, "bond_order": 0, "charge": -0.89}, {"atoms": "Si2–O1", "group": "OH", "length_ang": 1.598, "bond_order": 0.9, "charge": -0.91, "hydrogen_bonds_accepted": 0, "angle_from_the_leaving_atom": 92}, {"atoms": "Si2–O3", "group": "O", "length_ang": 1.568, "bond_order": 1.03, "charge": -0.98, "hydrogen_bonds_accepted": 1, "angle_from_the_leaving_atom": 70}, {"atoms": "Si2–C4", "group": "CH₂(Si)", "length_ang": 1.829, "bond_order": 0.86, "charge": -1.12, "angle_from_the_leaving_atom": 132}], "other_changing_bonds": [{"atoms": "O3–H13", "length_ang": 1.218, "bond_order": 0.41}, {"atoms": "F8–H26", "length_ang": 1.259, "bond_order": 0.31}, {"atoms": "O9–H13", "length_ang": 1.192, "bond_order": 0.43}, {"atoms": "O9–H26", "length_ang": 1.113, "bond_order": 0.53}]}, {"point": "intermediate 2", "what": "an intermediate with the bond broken and nothing in its place", "molecules": "Si₂CH₆O₂ + SiCH₆ + HF + 3 H₂O", "free_energy_at_25_C_kJ_per_mol": {"ωB97M-V": 127.1, "PBE0-D3(BJ)": 120.3, "r²SCAN-D4": 108.6, "LC-ωPBE-D3(BJ)": 134.3, "ωB97M-V in C-PCM": 129.0}, "energy_without_thermal_terms_by_ωB97M-V_kJ_per_mol": 76.5, "centre": "Si2", "centre's_charge": 1.73, "centre's_neighbours": [{"atoms": "Si2–C6", "group": "CH₃(Si), which leaves", "length_ang": 3.764, "bond_order": 0, "charge": -0.89}, {"atoms": "Si2–O1", "group": "O", "length_ang": 1.552, "bond_order": 1.2, "charge": -1.05, "hydrogen_bonds_accepted": 1, "angle_from_the_leaving_atom": 78}, {"atoms": "Si2–O3", "group": "OH", "length_ang": 1.615, "bond_order": 0.83, "charge": -0.91, "hydrogen_bonds_accepted": 0, "angle_from_the_leaving_atom": 77}, {"atoms": "Si2–C4", "group": "CH₂(Si)", "length_ang": 1.834, "bond_order": 0.84, "charge": -1.12, "angle_from_the_leaving_atom": 136}]}, {"point": "held point 1", "what": "No lower saddle was found for this part, in which Si2–F8 forms, H13 moves from O11 to O3, H26 moves from F8 to O9 and H29 moves from O9 to O11. In its place this is the structure relaxed with Si2–F8 held apart, from which DFT falls to the bonded side when it's let go.", "force_left_on_that_bond_eV_per_ang": 0.06, "free_energy_at_25_C_kJ_per_mol": {"ωB97M-V": 131.4, "PBE0-D3(BJ)": 128.1, "r²SCAN-D4": 117.6, "LC-ωPBE-D3(BJ)": 139.6, "ωB97M-V in C-PCM": 132.1}, "energy_without_thermal_terms_by_ωB97M-V_kJ_per_mol": 80.6, "centre": "Si2", "centre's_charge": 1.72, "centre's_neighbours": [{"atoms": "Si2–C6", "group": "CH₃(Si), which leaves", "length_ang": 3.715, "bond_order": 0, "charge": -0.89}, {"atoms": "Si2–O1", "group": "OH", "length_ang": 1.614, "bond_order": 0.83, "charge": -0.91, "hydrogen_bonds_accepted": 0, "angle_from_the_leaving_atom": 78}, {"atoms": "Si2–O3", "group": "O", "length_ang": 1.551, "bond_order": 1.2, "charge": -1.06, "hydrogen_bonds_accepted": 1, "angle_from_the_leaving_atom": 75}, {"atoms": "Si2–C4", "group": "CH₂(Si)", "length_ang": 1.834, "bond_order": 0.84, "charge": -1.12, "angle_from_the_leaving_atom": 137}, {"atoms": "Si2–F8", "group": "FH", "length_ang": 3.478, "bond_order": 0, "charge": -0.59, "hydrogen_bonds_accepted": 0, "angle_from_the_leaving_atom": 134}]}, {"point": "the products' complex", "molecules": "Si₂CH₇O₂F + SiCH₆ + 3 H₂O", "free_energy_at_25_C_kJ_per_mol": {"ωB97M-V": -87.2, "PBE0-D3(BJ)": -77.9, "r²SCAN-D4": -88.4, "LC-ωPBE-D3(BJ)": -77.4, "ωB97M-V in C-PCM": -86.7}, "energy_without_thermal_terms_by_ωB97M-V_kJ_per_mol": -141.6, "centre": "Si2", "centre's_charge": 1.87, "centre's_neighbours": [{"atoms": "Si2–C6", "group": "CH₃(Si), which leaves", "length_ang": 4.269, "bond_order": 0, "charge": -0.88}, {"atoms": "Si2–O1", "group": "OH", "length_ang": 1.626, "bond_order": 0.8, "charge": -0.93, "hydrogen_bonds_accepted": 0}, {"atoms": "Si2–O3", "group": "OH", "length_ang": 1.628, "bond_order": 0.8, "charge": -0.92, "hydrogen_bonds_accepted": 0}, {"atoms": "Si2–C4", "group": "CH₂(Si)", "length_ang": 1.835, "bond_order": 0.81, "charge": -1.14}, {"atoms": "Si2–F8", "group": "F", "length_ang": 1.642, "bond_order": 0.59, "charge": -0.58, "hydrogen_bonds_accepted": 1}]}], "barrier": {"at_25_C_kJ_per_mol": {"ωB97M-V": 147.9, "PBE0-D3(BJ)": 143.3, "r²SCAN-D4": 133.2, "LC-ωPBE-D3(BJ)": 147.6, "ωB97M-V in C-PCM": 154.8}, "range_over_the_methods_kJ_per_mol": 21.6, "that_range_as_percent_of_ωB97M-V's_barrier": 15, "by_ωB97M-V_it_runs": "from the separate reactants to saddle 1", "its_parts_by_ωB97M-V_kJ_per_mol": {"energy_in_a_vacuum": 119.4, "the_continuum": -12.8, "zero_point_energy": -5.2, "thermal_enthalpy": 3.7, "minus_T_times_entropy": 42.9}, "the_same_rise_by_the_structures'_B3LYP-D4_kJ_per_mol": 151.5}, "rates": [{"celsius": 25, "barrier_by_ωB97M-V_kJ_per_mol": 147.9, "log10_of_the_rate_per_second_with_1_mol_per_L_of_etchant": {"ωB97M-V": -13.1, "PBE0-D3(BJ)": -12.3, "r²SCAN-D4": -10.5, "LC-ωPBE-D3(BJ)": -13.1, "ωB97M-V in C-PCM": -14.3}, "log10_of_the_dilute_rate_constant_from_the_separate_reactants_by_ωB97M-V_L_per_mol_s": -13.1}, {"celsius": 80, "barrier_by_ωB97M-V_kJ_per_mol": 156.8, "log10_of_the_rate_per_second_with_1_mol_per_L_of_etchant": {"ωB97M-V": -10.3, "PBE0-D3(BJ)": -9.7, "r²SCAN-D4": -8.1, "LC-ωPBE-D3(BJ)": -10.3, "ωB97M-V in C-PCM": -11.3}}], "another_path": {"mechanism": "direct: no adduct of the new group was found to lie on the path", "points": ["the reactants' complex", {"point": "saddle 3", "what": "Between the two ends of its descents, H24 moves from F8 to C6.", "unstable_mode_per_cm": "918i", "that_mode_mostly_changes": ["F8–H24", "C6–H24"], "free_energy_at_25_C_kJ_per_mol": {"ωB97M-V": 148.4, "PBE0-D3(BJ)": 142.4, "r²SCAN-D4": 130.3, "LC-ωPBE-D3(BJ)": 150.9, "ωB97M-V in C-PCM": 149.7}, "energy_without_thermal_terms_by_ωB97M-V_kJ_per_mol": 95.5, "centre": "Si2", "centre's_charge": 1.76, "centre's_neighbours": [{"atoms": "Si2–C6", "group": "CH₃(Si), which leaves", "length_ang": 1.962, "bond_order": 0.54, "charge": -1.11}, {"atoms": "Si2–O1", "group": "OH", "length_ang": 1.627, "bond_order": 0.82, "charge": -0.92, "hydrogen_bonds_accepted": 0, "angle_from_the_leaving_atom": 109}, {"atoms": "Si2–O3", "group": "OH", "length_ang": 1.63, "bond_order": 0.81, "charge": -0.92, "hydrogen_bonds_accepted": 0, "angle_from_the_leaving_atom": 109}, {"atoms": "Si2–C4", "group": "CH₂(Si)", "length_ang": 1.844, "bond_order": 0.82, "charge": -1.11, "angle_from_the_leaving_atom": 106}], "other_changing_bonds": [{"atoms": "C6–H24", "length_ang": 1.328, "bond_order": 0.45}, {"atoms": "F8–H24", "length_ang": 1.244, "bond_order": 0.32}]}, {"point": "intermediate 3", "what": "an intermediate with the bond whole", "molecules": "Si₃C₂H₁₃O₂⁺ + F⁻ + 3 H₂O", "free_energy_at_25_C_kJ_per_mol": {"ωB97M-V": 127.0, "PBE0-D3(BJ)": 127.3, "r²SCAN-D4": 117.3, "LC-ωPBE-D3(BJ)": 133.9, "ωB97M-V in C-PCM": 135.4}, "energy_without_thermal_terms_by_ωB97M-V_kJ_per_mol": 88.7, "centre": "Si2", "centre's_charge": 1.82, "centre's_neighbours": [{"atoms": "Si2–C6", "group": "CH₃(Si), which leaves", "length_ang": 2.383, "bond_order": 0.18, "charge": -0.94}, {"atoms": "Si2–O1", "group": "OH", "length_ang": 1.596, "bond_order": 0.92, "charge": -0.9, "hydrogen_bonds_accepted": 0, "angle_from_the_leaving_atom": 99}, {"atoms": "Si2–O3", "group": "OH", "length_ang": 1.59, "bond_order": 0.95, "charge": -0.9, "hydrogen_bonds_accepted": 0, "angle_from_the_leaving_atom": 99}, {"atoms": "Si2–C4", "group": "CH₂(Si)", "length_ang": 1.818, "bond_order": 0.89, "charge": -1.11, "angle_from_the_leaving_atom": 100}], "imaginary_modes_counted_as_real_per_cm": ["40i", "13i"]}, {"point": "held point 2", "what": "No lower saddle was found for this part, in which Si2–F8 forms and Si2–C6 breaks. In its place this is the structure relaxed with Si2–F8 held apart, from which DFT falls to the bonded side when it's let go.", "force_left_on_that_bond_eV_per_ang": 0.03, "free_energy_at_25_C_kJ_per_mol": {"ωB97M-V": 165.9, "PBE0-D3(BJ)": 165.8, "r²SCAN-D4": 155.1, "LC-ωPBE-D3(BJ)": 171.5, "ωB97M-V in C-PCM": 173.3}, "energy_without_thermal_terms_by_ωB97M-V_kJ_per_mol": 126.1, "centre": "Si2", "centre's_charge": 1.83, "centre's_neighbours": [{"atoms": "Si2–C6", "group": "CH₃(Si), which leaves", "length_ang": 2.4, "bond_order": 0.18, "charge": -0.94}, {"atoms": "Si2–O1", "group": "OH", "length_ang": 1.589, "bond_order": 0.93, "charge": -0.91, "hydrogen_bonds_accepted": 0, "angle_from_the_leaving_atom": 96}, {"atoms": "Si2–O3", "group": "OH", "length_ang": 1.597, "bond_order": 0.9, "charge": -0.88, "hydrogen_bonds_accepted": 1, "angle_from_the_leaving_atom": 98}, {"atoms": "Si2–C4", "group": "CH₂(Si)", "length_ang": 1.819, "bond_order": 0.87, "charge": -1.12, "angle_from_the_leaving_atom": 100}, {"atoms": "Si2–F8", "group": "F", "length_ang": 3.279, "bond_order": 0, "charge": -0.74, "hydrogen_bonds_accepted": 2, "angle_from_the_leaving_atom": 170}], "other_imaginary_modes_counted_as_real_per_cm": ["9i"]}, "the products' complex"], "barrier_at_25_C_kJ_per_mol": {"ωB97M-V": 165.9, "PBE0-D3(BJ)": 165.8, "r²SCAN-D4": 155.1, "LC-ωPBE-D3(BJ)": 171.5, "ωB97M-V in C-PCM": 173.3}}, "net_reaction": {"about": "That bond's reaction with the neutral reagent, between separate molecules in the continuum with no explicit water, each at 1 mol/L but for water, which is pure. Against eight measured equilibria, ωB97M-V's net reactions are 28 kJ/mol (109%) too favourable for the four in which HF replaces a borate's OH, and 6 (47%) off on average for the rest. Against the NBS tables (Wagman et al., J. Phys. Chem. Ref. Data 11, Suppl. 2, 1982), ωB97M-V in SMD hydrates a lone HF 14 kJ/mol (43%) too weakly, and a water 4 kJ/mol (16%) too strongly, which by itself makes the side with HF too high.", "smiles": "F + O[Si](O)(C[SiH3])C[SiH3] >> C[SiH3] + O[Si](O)(F)C[SiH3]", "free_energy_at_25_C_kJ_per_mol": {"ωB97M-V": -137.1, "PBE0-D3(BJ)": -128.5, "r²SCAN-D4": -142.6, "LC-ωPBE-D3(BJ)": -128.8, "CCSD(T)": -136.2, "ωB97M-V in C-PCM": -141.2}, "energy_without_thermal_terms_by_ωB97M-V_kJ_per_mol": -128.8}, "other_saddles_or_held_points": {"about": "These are the structures' own B3LYP-D4 energies, with no thermal terms, above the reactants' complex. None is on the paths above.", "list": [{"between": ["the reactants' complex", "intermediate 2"], "is_a_saddle": true, "energy_kJ_per_mol": 149.0, "changing_bonds_ang": ["Si–C 1.96", "C–H 1.28", "F–H 1.89", "F–H 1.30"]}]}, "starts_in_the_search": 8868, "series": ["Si(OH)–CH₂SiH₃, with OH or CH₂SiH₃ on the centre, in which what changes is the number of CH₂SiH₃ groups on the centre", "Si(CH₂SiH₃)(OH)₂–CH₂SiH₃ with each etchant"], "structures_ang": {"the separate cluster": ["O 1.042 0.688 -1.441", "Si 0.174 0.685 -0.023", "O -0.457 2.194 0.269", "C -1.299 -0.437 -0.143", "Si -2.677 0.090 -1.296", "C 1.397 0.197 1.283", "Si 2.292 -1.432 1.056", "H 0.579 0.899 -2.266", "H 0.158 2.925 0.436", "H -0.941 -1.431 -0.462", "H -1.728 -0.563 0.868", "H -3.661 -1.008 -1.486", "H -3.403 1.269 -0.760", "H -2.137 0.452 -2.635", "H 2.158 0.995 1.364", "H 0.865 0.164 2.250", "H 3.185 -1.392 -0.131", "H 1.329 -2.549 0.870", "H 3.127 -1.745 2.246"], "the reactants' complex": ["O 0.437 -0.780 -0.130", "Si -0.018 0.781 -0.420", "O -0.642 1.316 1.040", "C -1.338 0.859 -1.725", "Si -0.983 -0.006 -3.348", "C 1.496 1.759 -0.853", "Si 2.980 1.612 0.280", "F -2.520 -1.995 2.427", "O -1.535 -2.575 -0.041", "O -0.864 -0.426 3.100", "O 1.506 -1.478 2.337", "H 0.015 -0.876 2.974", "H -1.028 2.203 1.097", "H -1.547 1.924 -1.938", "H -2.266 0.429 -1.308", "H -2.079 0.229 -4.325", "H -0.855 -1.472 -3.147", "H 0.282 0.488 -3.953", "H 1.203 2.824 -0.898", "H 1.816 1.478 -1.872", "H 4.046 2.565 -0.129", "H 3.551 0.242 0.234", "H 2.615 1.915 1.688", "H -1.985 -2.408 0.817", "H 1.600 -2.442 2.388", "H -2.205 -2.398 -0.720", "H -0.854 0.283 2.407", "H -1.788 -1.293 2.740", "H 1.250 -1.292 1.403", "H -0.290 -1.465 -0.124"], "saddle 1": ["O -0.109 1.848 -0.671", "Si -0.865 0.389 -0.650", "O -0.294 -0.700 -1.703", "C -2.649 0.684 -0.995", "Si -3.085 1.351 -2.696", "C -0.758 -0.361 1.156", "Si 0.025 -1.086 2.760", "F 1.706 0.243 0.788", "O 2.137 -1.647 -2.140", "O 3.392 -1.771 0.283", "O 2.331 2.566 2.087", "H 0.818 1.874 -0.384", "H 1.497 2.863 2.481", "H -3.038 1.389 -0.240", "H -3.192 -0.268 -0.857", "H -2.401 2.644 -2.952", "H -2.688 0.393 -3.759", "H -4.551 1.574 -2.793", "H -1.305 -1.277 0.867", "H -1.446 0.362 1.629", "H -1.105 -1.644 3.535", "H 0.683 -0.005 3.521", "H 0.979 -2.156 2.403", "H 0.519 -0.073 0.934", "H 2.065 -2.516 -2.565", "H 2.635 -1.806 -1.299", "H 2.810 -1.035 0.584", "H 3.134 -2.530 0.828", "H 2.104 1.721 1.646", "H 0.649 -1.024 -1.797"], "intermediate 1": ["O 1.440 0.270 -1.623", "Si 0.335 1.055 -0.811", "O -1.120 0.450 -0.590", "C 0.407 2.877 -0.814", "Si -0.709 3.762 0.421", "C -0.712 -0.190 2.700", "Si 1.021 0.279 2.266", "F 1.571 -2.080 -2.066", "O -0.795 -2.543 -3.160", "O -1.643 -2.032 -0.600", "O 0.736 -3.174 0.191", "H 1.493 -0.783 -1.817", "H -1.343 -0.563 -0.592", "H 0.136 3.208 -1.835", "H 1.456 3.178 -0.647", "H -0.475 3.228 1.787", "H -2.133 3.560 0.064", "H -0.400 5.213 0.413", "H -1.077 -0.983 2.031", "H -0.732 -0.566 3.736", "H 1.966 -0.852 2.146", "H 1.594 1.403 3.035", "H 1.030 0.851 0.831", "H -1.382 0.680 2.627", "H 0.135 -2.425 -2.837", "H -1.503 -2.281 -1.548", "H -0.845 -3.460 -3.469", "H -0.871 -2.450 -0.146", "H 1.149 -2.785 -0.622", "H 1.270 -2.849 0.931"], "saddle 2": ["O -1.473 -0.824 1.193", "Si -0.151 -1.271 0.413", "O 1.146 -0.389 0.441", "C -0.005 -3.078 0.174", "Si 1.061 -3.719 -1.238", "C -0.506 1.661 -2.121", "Si -0.376 -0.139 -2.520", "F 0.623 1.473 3.682", "O 1.469 1.757 1.488", "O -1.715 1.375 2.474", "O -0.729 3.468 0.925", "H -0.903 1.385 3.047", "H 1.320 0.703 0.950", "H -1.021 -3.496 0.076", "H 0.414 -3.470 1.121", "H 2.433 -3.162 -1.156", "H 1.129 -5.199 -1.168", "H 0.463 -3.330 -2.540", "H -1.520 1.914 -1.776", "H -0.287 2.249 -3.028", "H -1.354 -0.634 -3.513", "H 0.990 -0.612 -2.820", "H -0.791 -0.933 -1.267", "H 2.410 1.994 1.484", "H -0.966 3.496 -0.014", "H 1.130 1.639 2.542", "H 0.220 1.936 -1.342", "H -1.560 2.135 1.866", "H 0.126 2.987 0.955", "H -1.576 0.084 1.669"], "intermediate 2": ["O -1.534 -0.621 0.977", "Si -0.404 -1.291 0.150", "O 1.016 -0.557 -0.081", "C -0.250 -3.106 -0.068", "Si 0.914 -3.719 -1.411", "C -1.308 1.635 -2.037", "Si -1.027 -0.064 -2.719", "F -0.562 1.925 3.947", "O 2.082 1.950 3.240", "O -1.274 1.866 1.685", "O 1.288 1.969 0.653", "H -0.913 1.891 2.934", "H 1.146 0.407 0.165", "H -1.259 -3.517 -0.238", "H 0.099 -3.509 0.902", "H 2.316 -3.357 -1.090", "H 0.813 -5.196 -1.523", "H 0.554 -3.120 -2.722", "H -2.266 1.683 -1.496", "H -1.338 2.359 -2.868", "H -2.104 -0.550 -3.611", "H 0.305 -0.274 -3.322", "H -1.091 -1.064 -1.563", "H 2.527 2.741 3.582", "H 1.766 2.584 0.078", "H 1.177 1.977 3.624", "H -0.497 1.924 -1.352", "H -0.455 2.108 1.193", "H 1.707 2.028 1.553", "H -1.429 0.898 1.421"], "held point 1": ["O -1.024 -0.525 0.338", "Si 0.520 -0.807 -0.039", "O 1.597 0.306 0.050", "C 0.898 -2.600 0.031", "Si -0.465 -3.782 -0.495", "C -0.452 1.667 -2.634", "Si -0.505 -0.153 -2.982", "F 0.670 -0.723 3.435", "O 0.734 1.722 3.612", "O -1.786 1.951 0.844", "O 0.857 2.594 1.083", "H -2.208 2.024 1.714", "H 1.209 1.769 0.623", "H 1.164 -2.821 1.082", "H 1.803 -2.785 -0.572", "H -0.948 -3.444 -1.858", "H 0.056 -5.172 -0.511", "H -1.608 -3.711 0.448", "H -0.940 1.899 -1.676", "H -0.980 2.209 -3.436", "H -1.855 -0.752 -2.908", "H 0.188 -0.551 -4.229", "H 0.300 -0.876 -1.907", "H 1.500 2.015 4.131", "H 1.376 3.346 0.765", "H 0.710 0.273 3.501", "H 0.590 2.023 -2.599", "H -0.896 2.365 0.950", "H 0.843 2.131 2.710", "H -1.349 0.408 0.530"], "the products' complex": ["O 1.245 0.052 1.380", "Si 1.654 -0.112 -0.185", "O 0.437 0.224 -1.214", "C 2.362 -1.771 -0.524", "Si 1.240 -3.257 -0.273", "C -2.217 -1.373 1.098", "Si -2.967 -0.813 -0.519", "F 2.819 1.009 -0.473", "O 1.922 3.753 -0.810", "O -0.576 2.680 -0.683", "O -0.691 1.821 1.928", "H 0.261 3.206 -0.758", "H -0.035 1.089 -1.112", "H 3.248 -1.906 0.123", "H 2.723 -1.786 -1.567", "H 0.026 -3.156 -1.120", "H 1.962 -4.503 -0.637", "H 0.815 -3.362 1.146", "H -2.696 -0.854 1.944", "H -1.141 -1.152 1.127", "H -2.810 0.652 -0.713", "H -2.345 -1.503 -1.679", "H -4.425 -1.113 -0.549", "H 2.416 2.924 -0.671", "H -1.520 1.351 2.107", "H 2.163 4.313 -0.055", "H -2.354 -2.458 1.234", "H -1.244 3.139 -1.212", "H -0.802 2.204 1.026", "H 0.529 0.699 1.637"], "saddle 3": ["O -1.221 0.129 1.155", "Si -0.791 -0.456 -0.301", "O -0.226 0.649 -1.358", "C -2.255 -1.283 -1.058", "Si -3.740 -0.197 -1.436", "C 0.552 -1.866 -0.065", "Si 2.184 -2.792 0.372", "F 2.010 0.005 0.920", "O 0.521 1.543 2.589", "O 1.959 2.107 -0.681", "O 0.796 3.881 1.099", "H -0.611 0.689 1.716", "H 1.232 3.374 0.375", "H -2.588 -2.089 -0.381", "H -1.938 -1.765 -1.999", "H -4.263 0.439 -0.199", "H -3.383 0.877 -2.398", "H -4.829 -1.012 -2.034", "H 0.530 -2.163 -1.130", "H -0.120 -2.515 0.525", "H 1.950 -4.199 -0.025", "H 2.432 -2.715 1.826", "H 3.305 -2.229 -0.407", "H 1.261 -0.860 0.434", "H 0.570 2.425 2.149", "H 1.242 1.030 2.166", "H 2.224 1.368 -0.084", "H 2.683 2.225 -1.314", "H -0.046 4.180 0.722", "H 0.560 1.223 -1.177"], "intermediate 3": ["O 0.181 -1.162 -1.477", "Si -0.680 0.130 -1.107", "O -1.770 0.017 0.045", "C -1.022 1.270 -2.481", "Si 0.273 1.408 -3.846", "C 0.978 1.379 0.064", "Si 2.307 2.278 1.088", "F -1.356 -1.648 1.807", "O 0.221 -3.075 0.262", "O 0.850 -0.643 2.974", "O -3.224 -2.577 3.454", "H 0.040 -1.014 2.554", "H -1.652 -0.671 0.810", "H -1.230 2.270 -2.063", "H -1.965 0.914 -2.938", "H 1.593 1.759 -3.265", "H -0.140 2.469 -4.795", "H 0.387 0.118 -4.567", "H 0.147 2.098 0.007", "H 1.475 1.176 -0.897", "H 3.447 1.356 1.294", "H 1.720 2.672 2.388", "H 2.747 3.478 0.340", "H -0.408 -2.678 0.920", "H -2.790 -2.706 4.309", "H -0.209 -3.884 -0.056", "H 0.774 0.488 0.680", "H 1.582 -1.031 2.472", "H -2.513 -2.232 2.860", "H 0.237 -1.957 -0.839"], "held point 2": ["O 1.441 -0.276 -1.183", "Si 0.155 -0.137 -0.261", "O 0.338 -0.271 1.320", "C -1.506 -0.569 -0.862", "Si -2.950 -0.340 0.325", "C 0.030 2.256 -0.394", "Si -0.007 4.154 -0.516", "F 0.209 -3.390 -0.668", "O 2.644 -0.034 2.478", "O 1.782 -2.478 -2.337", "O -0.090 -3.227 1.897", "H 1.615 -1.146 -1.740", "H 1.238 -0.184 1.778", "H -1.698 -0.020 -1.799", "H -1.429 -1.643 -1.119", "H -2.808 -1.251 1.485", "H -2.995 1.061 0.814", "H -4.217 -0.643 -0.384", "H -0.163 1.918 -1.423", "H -0.772 2.018 0.321", "H 1.045 4.593 -1.462", "H 0.244 4.722 0.828", "H -1.341 4.570 -1.006", "H 1.381 -2.519 -3.218", "H 2.564 0.215 3.413", "H 3.130 -0.875 2.483", "H 1.044 2.032 -0.025", "H 1.127 -2.949 -1.697", "H -0.043 -2.268 2.041", "H 0.032 -3.318 0.910"]}, "run_times": ["search by a learned potential (OrbMol-v2) plus a model of solvation (30 atoms): 744 s on 32 vCPUs (Intel Xeon).", "convergence of saddles, with the descents to their ends, by B3LYP-D4 in C-PCM water, in PySCF, 7 runs (30 atoms): 423 to 1,045 s each on 8 vCPUs (AMD EPYC).", "relaxation of the lowest candidates by B3LYP-D4 in C-PCM water, in PySCF, 6 runs (19 to 30 atoms): 153 to 883 s each on 8 vCPUs (AMD EPYC).", "vibrations by B3LYP-D4 in C-PCM water, in PySCF, 10 runs (30 atoms): 399 to 741 s each on 32 vCPUs (AMD EPYC, Intel Xeon).", "def2-TZVPD single points in PySCF, in four functionals in SMD water, and in ωB97M-V also in C-PCM and a vacuum, 16 runs (2 to 30 atoms): 11 to 1,820 s each on 4 vCPUs (AMD EPYC, Intel Xeon).", "search by a learned potential (OrbMol-v2) plus a model of solvation, 3 runs (11 to 19 atoms): 39 to 239 s each on 16 vCPUs (AMD EPYC).", "vibrations by B3LYP-D4 in C-PCM water, in PySCF (19 atoms): 228 s on 16 vCPUs (AMD EPYC).", "relaxation of the lowest candidates by B3LYP-D4 in C-PCM water, in PySCF, 4 runs (2 to 13 atoms): 12 to 165 s each on 4 vCPUs (AMD EPYC, Intel Xeon).", "vibrations by B3LYP-D4 in C-PCM water, in PySCF, 4 runs (2 to 13 atoms): 7 to 311 s each on 4 vCPUs (AMD EPYC, Intel Xeon).", "search by a learned potential (OrbMol-v2) plus a model of solvation, 2 runs (2 to 8 atoms): 11 to 21 s each on 4 vCPUs (AMD EPYC, Intel Xeon)."]}